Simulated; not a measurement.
{"formula": "Ba4Pd2Si21", "space_group": "Ama2", "property": "electric field gradients and quadrupole couplings", "method": {"name": "r²SCAN", "program": "our DFT code", "known_error": "In our tests on 74 crystals, 83 quadrupole couplings of various elements lay typically 10% from the measured ones, and within 25% four times in five, though small ones can be far off."}, "notes": ["The gradients are for atoms at rest. Vzz is the tensor's principal value of largest size. A coupling is the size of eQVzz/h, for the isotope's tabulated quadrupole moment Q (Stone, IAEA, INDC(NDS)-0833, 2021). A site's number counts its element's sites in the structure's order."], "caution": "Some of these results are doubtful; see the notes after them.", "values": {"sites": {"Ba1": {"Vzz_1e21_V_per_m2": -8.56, "asymmetry": 0.23, "Vzz_axis": "at 53° to its shortest bond (to Si)", "isotope": "137Ba", "quadrupole_coupling_size_MHz": 48.9, "highest_NQR_line_MHz": 24.7}, "Ba2": {"Vzz_1e21_V_per_m2": -7.61, "asymmetry": 0.73, "Vzz_axis": "at 57° to its shortest bond (to Si)", "isotope": "137Ba", "quadrupole_coupling_size_MHz": 43.4, "highest_NQR_line_MHz": 23.5}, "Ba3": {"Vzz_1e21_V_per_m2": -3.58, "asymmetry": 0.48, "Vzz_axis": "at 55° to its shortest bond (to Si)", "isotope": "137Ba", "quadrupole_coupling_size_MHz": 20.4, "highest_NQR_line_MHz": 10.6}, "Ba4": {"Vzz_1e21_V_per_m2": -8.45, "asymmetry": 0.8, "Vzz_axis": "at 58° to its shortest bond (to Si)", "isotope": "137Ba", "quadrupole_coupling_size_MHz": 48.2, "highest_NQR_line_MHz": 26.5}, "Pd1": {"Vzz_1e21_V_per_m2": 1.41, "asymmetry": 0.3, "isotope": "105Pd", "quadrupole_coupling_size_MHz": 22.4, "highest_NQR_line_MHz": 6.61}, "Pd2": {"Vzz_1e21_V_per_m2": 0.96, "asymmetry": 0.46, "isotope": "105Pd", "quadrupole_coupling_size_MHz": 15.3, "highest_NQR_line_MHz": 4.42}, "Si1": {"Vzz_1e21_V_per_m2": 0.92, "asymmetry": 0.15}, "Si2": {"Vzz_1e21_V_per_m2": -4.14, "asymmetry": 0.54}, "Si3": {"Vzz_1e21_V_per_m2": 0.87, "asymmetry": 0.89}, "Si4": {"Vzz_1e21_V_per_m2": 0.9, "asymmetry": 0.01}, "Si5": {"Vzz_1e21_V_per_m2": -4.18, "asymmetry": 0.74}, "Si6": {"Vzz_1e21_V_per_m2": 0.68, "asymmetry": 0.21}, "Si7": {"Vzz_1e21_V_per_m2": -4.19, "asymmetry": 0.54}, "Si8": {"Vzz_1e21_V_per_m2": 1.01, "asymmetry": 0.89}, "Si9": {"Vzz_1e21_V_per_m2": 0.36, "asymmetry": 0.94}, "Si10": {"Vzz_1e21_V_per_m2": -1.27, "asymmetry": 0.87}, "Si11": {"Vzz_1e21_V_per_m2": 0.84, "asymmetry": 0.79}, "Si12": {"Vzz_1e21_V_per_m2": -3.52, "asymmetry": 0.14}, "Si13": {"Vzz_1e21_V_per_m2": -3.54, "asymmetry": 0.07}}}, "structure": {"cell": {"a": 10.386, "b": 14.686, "c": 14.735}, "sites": [["Ba", "4a", 0, 0, 0], ["Ba", "4b", 0.25, 0.1144, 0.3604], ["Ba", "4b", 0.25, 0.252, 0.7365], ["Ba", "4b", 0.25, 0.3731, 0.0991], ["Pd", "4a", 0, 0, 0.4858], ["Pd", "4b", 0.25, 0.1246, 0.1115], ["Si", "4b", 0.25, 0.0381, 0.8324], ["Si", "4b", 0.25, 0.1544, 0.9535], ["Si", "4b", 0.25, 0.3419, 0.5242], ["Si", "4b", 0.25, 0.3741, 0.3606], ["Si", "4b", 0.25, 0.4662, 0.6428], ["Si", "8c", 0.0553, 0.3091, 0.2947], ["Si", "8c", 0.0622, 0.1901, 0.1748], ["Si", "8c", 0.0653, 0.2474, 0.5523], ["Si", "8c", 0.065, 0.4324, 0.735], ["Si", "8c", 0.0669, 0.0644, 0.7368], ["Si", "8c", 0.0664, 0.2484, 0.9205], ["Si", "8c", 0.1284, 0.404, 0.8895], ["Si", "8c", 0.1311, 0.0936, 0.5825]], "relaxed_in": "r²SCAN", "starting_structure": "a guess, made by putting other elements into another crystal's structure, and relaxing or resizing it with learned potentials"}, "ground_state": {"method": "r²SCAN", "program": "our DFT code", "energy_above_hull_meV_per_atom": 0, "magnetic_order": "none"}, "notes_on_the_results": {"notes": ["The gradient at Pd1 and Pd2 is what is left of large parts that cancel. In our repeats of gradients over 0.3 × 10²¹ V/m² that passed our other checks, our DFT code's and VASP's sizes differed by over a quarter at 3 of 36 sites of Pd and 12 of 55 of Pt.", "At Pd1, Pd2, Si1, Si2, Si3, Si4, Si5, Si6, Si7, Si8, Si9, Si10, Si11, Si12 and Si13, a coarser mesh of k-points may change the gradient by up to a quarter, or by 0.04 × 10²¹ V/m² where it is small.", "Where the asymmetry is near 1, Vzz's sign and axis say little."]}, "run_times": {"this_property": ["Our DFT code, r²SCAN single point with electric field gradients, 2 runs (54 atoms): 27 s (48 k-points) and 44 s (96 k-points) on 16 vCPUs (AMD EPYC)."]}}